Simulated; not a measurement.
{"material": "amorphous Mg₀.₇Hf₀.₃O₁.₃ on GaN", "family": "amorphous insulators on GaN and silicon carbide", "design": {"channel": "GaN", "host": "Mg", "guest": "Hf", "share": 0.3, "nitrogen": 0}, "what": "one cell of amorphous Mg₀.₇Hf₀.₃O₁.₃", "formula": "Hf15Mg35O65", "method": "Quenched from the melt with the learned potential PET-MAD, which also gave the vibrations, and relaxed with its cell in r²SCAN (our DFT code). The gap with vibrations is from one snapshot, so its difference from the gap at rest is noisy. A gap is at Γ. It passes over one filled level for every 20 anions, and up to as many empty ones that are spread over fewer than ten atoms. The optical permittivity is from r²SCAN in VASP.", "check_against_measurements": {"summary": "Barriers for holes were compared with 18 photoemission values from three groups, mostly of simple oxides on GaN. A change of insulator within one group's values was 0.63 eV off, against 1.03 eV for predicting no change, but among the metal oxides alone it was hardly better than predicting no change. Barriers for electrons failed the same check (1.6 eV off, no better than no change), and oxynitrides, the interface's own dipole and the other properties are unchecked.", "properties": {"barrier for holes": {"bar": "missed, with an error in a change of 0.63 eV, where 0.5 was allowed and predicting no change gives 1.03", "least_change_taken_as_resolved": "0.65 eV"}}, "failed": {"barrier for electrons": "an error in a change of 1.63 eV, against a bar of 0.50 and 1.60 for predicting no change"}}, "known_limit": "Against 12 measured cases on GaN and SiC, ten of this method's conduction edges were within about 0.8 eV, as often high as low. MgO's was about 3 eV too low, and that of an oxide of Al and Ti 1.5 eV too high. So a change in the barrier for electrons between insulators was no better than predicting none.", "caveats": ["By our own rule, a cell is partly crystallised if its cations' strongest Bragg peak is over half a perfect crystal's. Glassy ones have 0.15 to 0.4 of it, and some lie between.", "The hybrid's gaps of these glasses can miss those of real films by about 2 eV either way. Silica's is 9.9 eV against a measured 8.9 (Afanas'ev and Stesmans, 2000), and MgO's barriers on GaN are 2.3 eV for holes and 0.1 for electrons, against a measured 1.2 and 2.8 (Supardan and colleagues, 2019)."], "quench_ps": 14.4, "partly_crystallised": false, "density_g_cm3": 5.465, "optical_permittivity_zz": 3.286, "gap_ev": {"r2scan": 4.08, "hse06": 5.06, "dielectric_dependent_pbe0": 6.305, "dielectric_dependent_pbe0_with_vibrations": 6.169}, "cations": {"Hf": {"anions_around": 5.933, "median_bond_angstrom": 2.081}, "Mg": {"anions_around": 4.714, "median_bond_angstrom": 2.03}}, "largest_force_left_ev_angstrom": 0.014, "structure_from_learned_potential": {"lattice_angstrom": [[11.157, 0.0, 0.0], [0.0, 11.157, 0.0], [0.0, 0.0, 11.157]], "sites_fractional": [["O", 0.2309, 0.8495, 0.0434], ["O", 0.8327, 0.7879, 0.7929], ["O", 0.4916, 0.8762, 0.5305], ["O", 0.0717, 0.7, 0.1534], ["Hf", 0.2178, 0.773, 0.2396], ["O", 0.2261, 0.5294, 0.572], ["O", 0.981, 0.8718, 0.5959], ["Mg", 0.4901, 0.9534, 0.3736], ["Mg", 0.778, 0.3668, 0.8921], ["Hf", 0.9357, 0.8326, 0.2076], ["O", 0.6908, 0.658, 0.9488], ["Hf", 0.7389, 0.5802, 0.0998], ["Mg", 0.3824, 0.9239, 0.9799], ["Mg", 0.4757, 0.2329, 0.4255], ["Hf", 0.2523, 0.1085, 0.526], ["O", 0.3152, 0.6455, 0.1503], ["Hf", 0.2116, 0.6641, 0.9873], ["Mg", 0.8081, 0.8018, 0.9664], ["Mg", 0.2926, 0.5954, 0.7253], ["Mg", 0.9886, 0.1089, 0.2746], ["O", 0.8581, 0.0006, 0.2212], ["O", 0.5721, 0.8148, 0.7655], ["O", 0.571, 0.5612, 0.7386], ["O", 0.5024, 0.813, 0.0386], ["Mg", 0.4722, 0.7236, 0.1829], ["Mg", 0.5226, 0.7041, 0.9001], ["O", 0.6417, 0.1318, 0.4551], ["O", 0.7737, 0.4767, 0.5028], ["O", 0.7149, 0.7299, 0.5544], ["O", 0.3435, 0.9697, 0.8201], ["O", 0.848, 0.4994, 0.8062], ["Hf", 0.538, 0.7194, 0.6121], ["O", 0.4178, 0.3792, 0.0859], ["Mg", 0.474, 0.9706, 0.6926], ["Mg", 0.4146, 0.1988, 0.1213], ["O", 0.3803, 0.8296, 0.3029], ["Mg", 0.1042, 0.5602, 0.4485], ["Mg", 0.157, 0.3085, 0.3433], ["O", 0.9189, 0.282, 0.9746], ["O", 0.9483, 0.8905, 0.029], ["O", 0.9602, 0.566, 0.3408], ["O", 0.7432, 0.4345, 0.2511], ["O", 0.2141, 0.9317, 0.5472], ["O", 0.8455, 0.27, 0.6099], ["Hf", 0.513, 0.3842, 0.7411], ["Mg", 0.3083, 0.3722, 0.9273], ["O", 0.0304, 0.3354, 0.2048], ["Mg", 0.0744, 0.8583, 0.4531], ["O", 0.5576, 0.2177, 0.2356], ["O", 0.2095, 0.4786, 0.3173], ["Mg", 0.7151, 0.9272, 0.7821], ["Mg", 0.8787, 0.3384, 0.444], ["Mg", 0.0026, 0.5007, 0.9017], ["Mg", 0.5999, 0.95, 0.0798], ["O", 0.9435, 0.0861, 0.8503], ["Mg", 0.2944, 0.4706, 0.1679], ["O", 0.2843, 0.297, 0.4917], ["O", 0.8094, 0.0203, 0.6391], ["O", 0.3462, 0.7437, 0.6557], ["O", 0.6138, 0.9636, 0.2535], ["Hf", 0.8535, 0.6317, 0.4626], ["Hf", 0.566, 0.3998, 0.1912], ["O", 0.1764, 0.4824, 0.027], ["Hf", 0.1758, 0.3686, 0.6272], ["O", 0.1077, 0.9192, 0.2761], ["O", 0.8967, 0.8083, 0.3881], ["O", 0.0962, 0.6502, 0.8496], ["O", 0.6641, 0.2858, 0.7919], ["O", 0.3272, 0.4212, 0.749], ["O", 0.1215, 0.1578, 0.6653], ["O", 0.4782, 0.5936, 0.4984], ["Mg", 0.2441, 0.8735, 0.7181], ["O", 0.4789, 0.0686, 0.0246], ["Mg", 0.9129, 0.4378, 0.6558], ["Mg", 0.3177, 0.1449, 0.811], ["Mg", 0.2292, 0.0647, 0.2715], ["Mg", 0.1278, 0.2471, 0.0804], ["O", 0.7961, 0.7447, 0.1463], ["O", 0.6875, 0.4051, 0.0374], ["Hf", 0.6975, 0.1779, 0.628], ["Mg", 0.1021, 0.9487, 0.9711], ["O", 0.4835, 0.4035, 0.3541], ["Hf", 0.9946, 0.0224, 0.6922], ["O", 0.0579, 0.3918, 0.7629], ["Hf", 0.7031, 0.115, 0.2798], ["O", 0.3535, 0.6417, 0.8901], ["O", 0.9683, 0.6178, 0.5925], ["O", 0.5741, 0.5844, 0.1809], ["Hf", 0.8769, 0.0695, 0.0219], ["Mg", 0.045, 0.5216, 0.1927], ["O", 0.7561, 0.1769, 0.1064], ["Mg", 0.8152, 0.8778, 0.5361], ["O", 0.6095, 0.0649, 0.7469], ["O", 0.1797, 0.7228, 0.4078], ["Mg", 0.9921, 0.7454, 0.7322], ["O", 0.3698, 0.0822, 0.3854], ["O", 0.1169, 0.1356, 0.3899], ["Mg", 0.3466, 0.4828, 0.4405], ["O", 0.0915, 0.9068, 0.7954], ["Mg", 0.6014, 0.4663, 0.4744], ["O", 0.8546, 0.2229, 0.3154], ["O", 0.5565, 0.3218, 0.58], ["O", 0.3805, 0.121, 0.6437], ["Mg", 0.3251, 0.7966, 0.487], ["Mg", 0.0402, 0.2385, 0.8441], ["Hf", 0.8564, 0.3332, 0.1481], ["O", 0.9076, 0.5066, 0.0733], ["O", 0.7306, 0.9674, 0.9614], ["O", 0.4429, 0.2657, 0.8636], ["Mg", 0.741, 0.6334, 0.7807], ["O", 0.0461, 0.0926, 0.0949], ["O", 0.1997, 0.2268, 0.9191], ["O", 0.0436, 0.3841, 0.5038], ["O", 0.2575, 0.2177, 0.1941], ["Mg", 0.574, 0.1537, 0.8947]]}, "structure_after_r2scan": {"lattice_angstrom": [[11.156, 0.087, 0.095], [0.087, 11.258, 0.043], [0.095, 0.043, 11.053]], "sites_fractional": [["O", 0.2314, 0.8509, 0.043], ["O", 0.8327, 0.7892, 0.7924], ["O", 0.4902, 0.8737, 0.5291], ["O", 0.0737, 0.7013, 0.1529], ["Hf", 0.218, 0.7775, 0.2366], ["O", 0.2269, 0.5312, 0.569], ["O", 0.9835, 0.8717, 0.6004], ["Mg", 0.487, 0.9525, 0.3719], ["Mg", 0.7799, 0.3694, 0.8895], ["Hf", 0.9331, 0.8263, 0.2114], ["O", 0.6923, 0.6588, 0.951], ["Hf", 0.7373, 0.5808, 0.104], ["Mg", 0.3831, 0.9235, 0.9766], ["Mg", 0.4667, 0.2317, 0.4484], ["Hf", 0.2464, 0.1059, 0.5251], ["O", 0.3144, 0.6466, 0.1502], ["Hf", 0.2077, 0.6657, 0.9869], ["Mg", 0.8087, 0.7974, 0.9684], ["Mg", 0.2809, 0.5972, 0.7296], ["Mg", 0.9895, 0.0992, 0.2747], ["O", 0.8566, 0.9965, 0.2213], ["O", 0.57, 0.8144, 0.7654], ["O", 0.57, 0.5633, 0.7445], ["O", 0.5014, 0.8122, 0.0397], ["Mg", 0.4705, 0.7204, 0.1832], ["Mg", 0.5225, 0.7021, 0.9012], ["O", 0.6408, 0.1401, 0.4567], ["O", 0.7772, 0.4751, 0.505], ["O", 0.715, 0.7279, 0.56], ["O", 0.3429, 0.9718, 0.816], ["O", 0.8485, 0.5023, 0.8036], ["Hf", 0.5345, 0.7171, 0.6134], ["O", 0.4182, 0.3805, 0.0846], ["Mg", 0.4745, 0.9727, 0.6875], ["Mg", 0.4154, 0.1997, 0.1193], ["O", 0.3791, 0.8309, 0.301], ["Mg", 0.1037, 0.5623, 0.4454], ["Mg", 0.1572, 0.3091, 0.3409], ["O", 0.9342, 0.3089, 0.9686], ["O", 0.9498, 0.8839, 0.0301], ["O", 0.96, 0.5727, 0.3373], ["O", 0.7422, 0.4287, 0.2544], ["O", 0.2152, 0.9306, 0.5462], ["O", 0.8479, 0.2674, 0.6113], ["Hf", 0.5148, 0.3885, 0.7463], ["Mg", 0.3053, 0.3711, 0.9268], ["O", 0.0316, 0.3391, 0.2062], ["Mg", 0.074, 0.8588, 0.4538], ["O", 0.5635, 0.217, 0.2208], ["O", 0.2116, 0.4776, 0.3163], ["Mg", 0.7099, 0.925, 0.7853], ["Mg", 0.882, 0.3339, 0.4432], ["Mg", 0.0007, 0.4895, 0.9049], ["Mg", 0.5954, 0.9467, 0.0837], ["O", 0.9369, 0.0922, 0.8542], ["Mg", 0.2952, 0.4747, 0.1647], ["O", 0.2836, 0.2939, 0.4897], ["O", 0.8089, 0.0205, 0.6408], ["O", 0.3433, 0.7403, 0.6556], ["O", 0.6157, 0.9682, 0.2559], ["Hf", 0.8518, 0.6307, 0.464], ["Hf", 0.5656, 0.397, 0.1896], ["O", 0.1759, 0.4855, 0.0276], ["Hf", 0.1792, 0.3729, 0.6234], ["O", 0.1039, 0.9218, 0.2761], ["O", 0.8957, 0.8089, 0.3933], ["O", 0.1041, 0.6462, 0.8406], ["O", 0.6658, 0.2851, 0.795], ["O", 0.3285, 0.4237, 0.7484], ["O", 0.1177, 0.1522, 0.6671], ["O", 0.483, 0.5926, 0.4951], ["Mg", 0.2437, 0.8731, 0.7199], ["O", 0.4768, 0.0661, 0.0236], ["Mg", 0.9151, 0.4386, 0.6526], ["Mg", 0.3216, 0.1463, 0.8079], ["Mg", 0.232, 0.0655, 0.2689], ["Mg", 0.1233, 0.2464, 0.0766], ["O", 0.7932, 0.7436, 0.1516], ["O", 0.6898, 0.4086, 0.0373], ["Hf", 0.699, 0.1794, 0.6307], ["Mg", 0.1033, 0.9507, 0.9747], ["O", 0.4853, 0.3946, 0.3572], ["Hf", 0.9919, 0.0214, 0.6974], ["O", 0.0601, 0.3925, 0.7583], ["Hf", 0.7024, 0.1181, 0.2802], ["O", 0.3529, 0.6444, 0.8919], ["O", 0.9686, 0.6181, 0.5905], ["O", 0.5722, 0.5816, 0.1877], ["Hf", 0.8735, 0.0565, 0.0256], ["Mg", 0.0461, 0.5228, 0.1907], ["O", 0.7667, 0.1804, 0.101], ["Mg", 0.8166, 0.8735, 0.5452], ["O", 0.6069, 0.065, 0.7481], ["O", 0.1789, 0.7239, 0.4061], ["Mg", 0.9927, 0.7421, 0.7314], ["O", 0.3684, 0.0821, 0.3829], ["O", 0.1168, 0.1362, 0.3887], ["Mg", 0.35, 0.4856, 0.4368], ["O", 0.0907, 0.9088, 0.8004], ["Mg", 0.6054, 0.4621, 0.4694], ["O", 0.8572, 0.218, 0.3146], ["O", 0.5571, 0.3259, 0.5857], ["O", 0.3829, 0.1244, 0.6344], ["Mg", 0.3242, 0.7947, 0.4852], ["Mg", 0.0412, 0.2387, 0.8383], ["Hf", 0.8609, 0.335, 0.1462], ["O", 0.9069, 0.5137, 0.078], ["O", 0.7287, 0.9617, 0.9651], ["O", 0.4428, 0.2652, 0.8647], ["Mg", 0.7416, 0.6362, 0.7788], ["O", 0.043, 0.0925, 0.0908], ["O", 0.1996, 0.2291, 0.9143], ["O", 0.0445, 0.386, 0.5016], ["O", 0.2551, 0.215, 0.1875], ["Mg", 0.5746, 0.1541, 0.8965]]}, "run_times": ["r²SCAN and HSE06 on the channel's crystal in our DFT code (4 atoms): 11 s on 16 vCPUs (Intel Xeon).", "melt, quench and vibrations of the glass with PET-MAD, 6 runs (115 atoms): 2,476 to 5,601 s each on 4 vCPUs (AMD EPYC).", "r²SCAN relaxation of the glass in our DFT code, 6 runs (115 atoms): 113 to 581 s each on 16 vCPUs (AMD EPYC, Intel Xeon).", "levels of the glass in our DFT code, once with HSE06 and twice with dielectric-dependent PBE0, 6 runs (115 atoms): 352 to 670 s each on 16 vCPUs (AMD EPYC, Intel Xeon).", "melt and quench of the insulator on the channel with PET-MAD, 10 runs (299 atoms): 1,377 to 2,614 s each on 16 vCPUs (AMD EPYC).", "r²SCAN relaxation of the stack in our DFT code, 10 runs (389 atoms): 433 to 811 s each on 16 vCPUs (AMD EPYC, Intel Xeon)."]}